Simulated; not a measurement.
{"formula": "La3Ru2Zn9", "space_group": "Immm", "property": "optical response and colour of a metal", "method": {"name": "r²SCAN", "program": "dft", "known_error": "In our tests on 21 metals, its reflectance near 633 nm missed the measured one by 4 percentage points in the median, but by 19 to 28 in copper, TiN and AuAl₂, and in an earlier test by 38 in VN."}, "notes": ["The spectrum is that of independent particles, without local fields or spin–orbit coupling. The free electrons' damping isn't calculated, but taken as 0.1 eV. The transitions between bands are smeared by 0.1 eV, and their lifetimes, which would smooth peaks and dips, are left out.", "A reflectance is a flat surface's at normal incidence, and the colour is that of its mirror reflection in daylight. They and ε are means over polarisations. The film is free-standing and has that mean ε, and the sunlight is AM1.5G. The sphere is far smaller than the wavelength, and a value for a range is a mean over photon energy.", "r²SCAN misplaces the f levels of La, so the transitions from or to them are unreliable.", "The lowest plasmon is taken as the first energy at which ε₁ rises through zero with an ε₂ under 2, or under 5 if that zero is sharp. The strongest peak of energy loss can lie far higher. Over 8 eV ε₁ often grazes zero, so the plasmon can be many eV wide, and another zero could have counted. Its energy hasn't been tested against measurement."], "values": {"unscreened_plasma_energy_of_free_electrons_eV": 3.27, "least_unscreened_plasma_energy_over_polarisations_eV": 2.96, "polarisation_of_plasmon_and_onset": "along a", "lowest_plasmon_eV": 12.75, "interband_onset_eV": null, "reflectance_percent": {"450 nm": 56, "550 nm": 63, "633 nm": 65, "650 nm": 65}, "permittivity_at_633_nm": {"ε1": -10, "ε2": 21}, "interband_ε2": {"0.5 eV": 91, "0.75 eV": 62, "1 eV": 48, "1.25 eV": 37, "1.5 eV": 29, "2 eV": 20, "3 eV": 11, "5 eV": 6.2}, "plasmonic_quality_−ε1/ε2_at_633_nm": 0.49, "colour_CIELAB": {"L*": 83, "a*": -1, "b*": 6, "C*": 6}, "sunlight_absorbed_by_an_opaque_piece_percent": 35, "daylight_through_a_10_nm_film_percent": 24, "width_of_hyperbolic_range_eV": 0.0, "absorption_of_a_small_sphere_in_water_um2_per_um3": {"400 to 700 nm": 18, "700 to 1350 nm": 4.3}, "mean_interband_ε2_from_800_to_2500_nm": 50}, "structure": {"cell": {"a": 4.44, "b": 9.652, "c": 12.299}, "sites": [["La", "2a", 0, 0, 0], ["La", "4i", 0, 0, 0.3027], ["Ru", "4h", 0, 0.1634, 0.5], ["Zn", "2d", 0.5, 0, 0.5], ["Zn", "8l", 0, 0.2828, 0.1163], ["Zn", "8l", 0, 0.3465, 0.3453]], "relaxed_in": "r²SCAN", "starting_structure": "a calculated one from the Alexandria database"}, "ground_state": {"method": "r²SCAN", "program": "dft", "energy_above_hull_meV_per_atom": 52, "magnetic_order": "none"}, "notes_on_the_results": {"notes": ["The free electrons' plasma energy is 3.27 eV (3.7 along a, 3.0 along b and 3.1 along c). The plasmon is given for light polarised along a, where the crystal conducts best. That polarisation's ε₁ first rises through zero at 4.35 eV, but with an ε₂ of 5.9 that is too damped to count as a plasmon. The lowest zero that is sharp, or has little loss, is the plasmon at 12.75 eV.", "For light polarised along a, the ε₂ of the transitions between bands is already over 1 at 0.3 eV, the lowest energy that is looked at, so no onset is given. A clear window, in which it stays under 1 just above the plasmon, is looked for only where the plasmon lies under 5 eV.", "At 633 nm, by axis, ε is −14 + 20i along a, −1.7 + 19i along b and −15 + 22i along c. Depending on the polarisation, it reflects 69% along a, 55% along b and 70% along c, a contrast of 15 points.", "The absorption of a small sphere of it in water has no strong, clear peak between 0.5 and 5 eV, but rises to 80 μm² per μm³ by 5 eV. The sphere's plasmon needs ε₁ near −3.5 and a small ε₂.", "From 4.36 eV to 4.61 eV, ε₁ is negative for one polarisation and positive for another. But to count as hyperbolic it has to be larger in size than ε₂ in both, and no such range is 0.05 eV wide. Within that stretch it comes nearest at 4.48 eV, where ε is 0.46 + 6.5i along a, −2.9 + 6.6i along b and −2.3 + 7.3i along c."]}, "run_times": {"this_property": ["r²SCAN single point with independent-particle optics (14 atoms, 288 k-points, 144-point k-mesh for the optics, 211 bands, k·p interpolation between the k-points): 59 s on 16 vCPUs (AMD EPYC)."]}}